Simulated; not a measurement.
{"material": "HfO2 with Sc on 6.25% of the cation sites and V on 6.25% of the cation sites, stress-free", "series": ["HfO2 with 2 Sc on cation sites and 2 X on cation sites, in a cell of 32 formula units, stress-free: the element X changes", "Fluorite oxides with 2 Sc on cation sites and 2 V on cation sites, in a cell of 32 formula units, stress-free: the host changes", "HfO2 with 2 X on cation sites and 2 V on cation sites, in a cell of 32 formula units, stress-free: the element X changes", "HfO2 with n Sc on cation sites and n V on cation sites, in a cell of 32 formula units, stress-free: the number n changes"], "method": "Plane-wave PAW DFT in our DFT code, with static nuclei, in a neutral periodic cell of 32 formula units, Hf28Sc2V2O64. Structures were searched with the learned potential PET-MAD, which also proposed the steps, and relaxed on r²SCAN+rVV10's forces at the k-point (¼, ¼, ¼). Values in r²SCAN, PBEsol and LDA are each relaxed again in that functional, on its own lattice, and HSE06's are single points on the r²SCAN+rVV10 structures. Energies, gaps and charges are taken on four k-points that include Γ, after a search for lower electronic states, which also tries spin in the main method, and in the others if the gap is narrow. A gap is between the last filled and the first empty level there, a defect's included. The smooth cutoff is centred at 570 eV, or 510 eV in HSE06. The cell's edges are free and its angles held. The polar phase's long axis is a, its polar and spacer layers alternate along b, and its polar axis is c. Space groups are those of the pure oxides. The starting state was tested for a plateau by relaxing its atoms further, towards 0.001 eV/Å, and then its cell if they moved, and any fall of over 0.5 meV per formula unit was kept. The reversed states and any minimum on a route weren't tested so. The cations are in one fixed quasi-random arrangement. Coordinations are Hoppe's effective ones, with their weighted bond lengths. The dopants' and vacancies' sites aren't searched again in the reversed state, so it can differ in energy. Uniform reversal is a climbing elastic band on which the rows of anions along c are held in step, as is the ions' net shift along a and b. The atoms are otherwise free. A barrier is its top over the starting state. That top wasn't tested for a second unstable direction, so a lower way may lie beside it. The polarisation is half the charge that a reversal moves along c, by Berry phases. Those phases, and the images' and the reversed state's energies, are at (¼, ¼, ¼). The steepest slope is the field along c at which the band's own path would run downhill throughout. Nothing is relaxed in a field, so it only estimates the intrinsic coercive field. Real films switch by nuclei and moving walls, at lower fields. The free path holds no atoms, and its barrier depends on the cell's size. It was searched with PET-MAD, on which its way between the saddles rests. The other methods have only the saddle that is highest in the main one.", "known_errors": ["The checks against measurements give mean differences, for r²SCAN+rVV10 unless another method is named. Our marks were set beforehand. A value's is in brackets, and changes between compositions or stresses have to be within 50% of their size, with 80% going the right way.", "The polarisation by the tetragonal route, against spontaneous ones inferred from Y-doped HfO2 films: 12% off on 3 values (mark 20%). This met our marks.", "That polarisation, against √3 times the remanent one of (111) HfO2 films with Ce, Y or Zr: 2.1 times as large on 5 values (mark 20%); the changes are 46% off; 2 of 2 go the right way. This missed our marks. A remanent value counts only the part of a film that is polar and switches.", "The steepest slope of a uniform reversal's energy against its polarisation, on the route where it's least, against the coercive fields along c of (111) HfO2 films with Ce, Y or Zr: 7.7 times as large on 5 values (mark 50%). This missed our marks. Films switch by nuclei and moving walls.", "Barriers have no measured values. Other dopants weren't checked, nor the effects of vacancies or strain.", "VASP's r²SCAN+rVV10 differs by 4% on 22 barriers (of 74 meV per formula unit on average).", "In undoped crystals, on 24 barriers (of 106 meV per formula unit on average), the differences from the RPA are 5% for r²SCAN+rVV10, 7% for r²SCAN, 5% for PBEsol, 9% for LDA and 12% for HSE06.", "The free path is searched twice, the second time harder, and the lower sound one is kept. ", "Our DFT code warns that the Berry phases' mesh is coarse, but 2×2×4 k-points changed 15 polarisations by 0.3% at most.", "Another quasi-random arrangement of the dopants changed 48 uniform barriers by 11% on average, and 37 meV per formula unit at most."], "doubts": ["Some of these results are doubtful; see the notes after them."], "starting_state": {"r²SCAN+rVV10": {"a_b_c_A": [5.254, 4.993, 5.037], "volume_per_cation_site_A3": 33.03, "by_element": {"Sc": {"coordination": 6.3, "bond_A": 2.139, "bader_charge_e": 2.14}, "Hf": {"coordination": 6.6, "bond_A": 2.121, "bader_charge_e": 2.73}, "V": {"coordination": 4.9, "bond_A": 1.857, "bader_charge_e": 2.37}, "O": {"coordination": 3.2, "bond_A": 2.094, "bader_charge_e": -1.33}}, "mean_anion_shifts_from_fluorite_A": {"tetragonal_along_a": 0.376, "polar_along_c": 0.246, "antipolar_along_c": 0.27}}, "gap_eV": {"r²SCAN+rVV10": 1.98, "HSE06": 3.13}}, "uniform_reversal": {"by the tetragonal structure": {"motion": "The threefold oxygens go back through their fluorite sites, and the same layers end polar.", "barrier_meV_per_formula_unit": {"r²SCAN+rVV10": 32.9, "r²SCAN": 29.8, "PBEsol": 33.5, "LDA": 44.1, "HSE06": 24.0}, "polarisation_uC_per_cm2": {"r²SCAN+rVV10": 44.9, "r²SCAN": 41.2, "PBEsol": 46.0, "LDA": 52.8}, "steepest_slope_as_a_field_there_and_back_MV_per_cm": {"r²SCAN+rVV10": [11.5, 11.6], "r²SCAN": [11.4, 10.6], "PBEsol": [11.1, 12.2], "LDA": [11.8, 13.8]}, "reversed_state's_energy_meV_per_formula_unit": {"r²SCAN+rVV10": -1.0, "r²SCAN": -0.8, "PBEsol": -0.4, "LDA": 5.2}, "r²SCAN+rVV10": {"tetragonal_minimum": "a distorted one, in which only 57% of the Hf and Zr that could have eight bonds keep them", "anions'_mean_travel_against_the_cations_A": 0.49, "effective_charge_of_an_anion_over_that_travel_e": -1.89, "images": {"charge_switched_uC_per_cm2": [0.0, 6.8, 14.1, 22.2, 31.4, 39.9, 47.0, 53.5, 61.6, 68.9, 78.3, 85.1, 89.8], "energy_meV_per_formula_unit": [0.0, 8.2, 24.9, 25.5, 11.8, 6.1, 11.6, 24.5, 30.6, 22.3, 6.7, -1.0], "largest_force_left_eV_per_A": 0.06}}, "top": {"r²SCAN+rVV10": {"a_b_c_A": [5.239, 5.034, 5.041], "volume_per_cation_site_A3": 33.24, "by_element": {"Sc": {"coordination": 6.1, "bond_A": 2.137, "bader_charge_e": 2.14}, "Hf": {"coordination": 6.3, "bond_A": 2.114, "bader_charge_e": 2.73}, "V": {"coordination": 4.0, "bond_A": 1.775, "bader_charge_e": 2.34}, "O": {"coordination": 3.0, "bond_A": 2.077, "bader_charge_e": -1.33}}, "mean_anion_shifts_from_fluorite_A": {"tetragonal_along_a": 0.342, "polar_along_c": 0.122, "antipolar_along_c": 0.135}}, "gap_eV": {"r²SCAN+rVV10": 2.4, "HSE06": 3.55}}}, "with the layers changing roles": {"motion": "The spacer layers turn polar as the polar ones turn into spacers. Halfway is the Pbcn structure, or the tetragonal one where the antipolar shift vanishes.", "barrier_meV_per_formula_unit": {"r²SCAN+rVV10": 47.6, "PBEsol": 49.1, "LDA": 91.0, "HSE06": 11.9}, "HSE06_along_the_band": {"about": "The r²SCAN+rVV10 top is image 3, where the start is 0. HSE06 was run on each inner image whose r²SCAN+rVV10 energy over the start is positive and exceeds 80% of HSE06's at that top, and its highest counts as its top. Its own path wasn't relaxed.", "energy_by_image_meV_per_formula_unit": {"1": -0.2, "2": 11.9, "3": 10.5, "4": -1.9, "5": -19.4, "6": -31.4, "7": -19.6, "8": -3.1, "9": 6.5, "10": 7.8}}, "another_way": "In r²SCAN+rVV10 this band keeps an antipolar shift halfway, as the Pbcn structure does. A second band to the same state, begun by the tetragonal structure, has a barrier of 40.1 meV per formula unit. So this route's other values aren't for the lowest way to that state.", "polarisation_uC_per_cm2": {"r²SCAN+rVV10": 45.9, "PBEsol": 47.5, "LDA": 54.9}, "steepest_slope_as_a_field_there_and_back_MV_per_cm": {"r²SCAN+rVV10": [11.6, 11.4], "r²SCAN": [12.2, 13.9], "PBEsol": [11.6, 11.1], "LDA": [15.8, 16.1]}, "reversed_state's_energy_meV_per_formula_unit": {"r²SCAN+rVV10": -4.0, "r²SCAN": -4.2, "PBEsol": -3.6, "LDA": 0.4}, "antipolar_shift_near_halfway_A": {"r²SCAN+rVV10": 0.39, "r²SCAN": 0.4, "PBEsol": 0.39, "LDA": 0.38}, "r²SCAN+rVV10": {"anions'_mean_travel_against_the_cations_A": 0.494, "effective_charge_of_an_anion_over_that_travel_e": -1.92, "images": {"charge_switched_uC_per_cm2": [0.0, 8.7, 19.2, 30.5, 36.6, 41.9, 45.6, 50.1, 55.5, 60.3, 72.2, 83.0, 91.9], "energy_meV_per_formula_unit": [0.0, 9.8, 34.5, 47.6, 43.3, 33.4, 28.0, 33.3, 42.0, 44.9, 30.3, 5.8, -4.0], "largest_force_left_eV_per_A": 0.05}}, "top": {"r²SCAN+rVV10": {"a_b_c_A": [5.495, 4.963, 5.093], "volume_per_cation_site_A3": 34.72, "by_element": {"Sc": {"coordination": 5.9, "bond_A": 2.108, "bader_charge_e": 2.14}, "Hf": {"coordination": 5.7, "bond_A": 2.081, "bader_charge_e": 2.73}, "V": {"coordination": 4.9, "bond_A": 1.839, "bader_charge_e": 2.38}, "O": {"coordination": 2.8, "bond_A": 2.055, "bader_charge_e": -1.34}}, "mean_anion_shifts_from_fluorite_A": {"tetragonal_along_a": 0.49, "polar_along_c": 0.086, "antipolar_along_c": 0.313}}, "gap_eV": {"r²SCAN+rVV10": 2.44, "HSE06": 3.61}}}, "across the cation planes": {"motion": "The threefold oxygens go on through a plane of cations, by the Pbcm structure. That moves charge the opposite way to the other two routes.", "barrier_meV_per_formula_unit": {"r²SCAN+rVV10": 133.2, "r²SCAN": 151.7, "PBEsol": 133.6, "LDA": 128.7, "HSE06": 168.7}, "polarisation_uC_per_cm2": {"r²SCAN+rVV10": 78.2, "r²SCAN": 81.3, "PBEsol": 77.4, "LDA": 73.3}, "steepest_slope_as_a_field_there_and_back_MV_per_cm": {"r²SCAN+rVV10": [14.2, 12.0], "r²SCAN": [14.7, 14.0], "PBEsol": [14.8, 12.1], "LDA": [16.0, 11.2]}, "reversed_state's_energy_meV_per_formula_unit": {"r²SCAN+rVV10": 2.3, "r²SCAN": 2.0, "PBEsol": 2.6, "LDA": 8.1}, "r²SCAN+rVV10": {"anions'_mean_travel_against_the_cations_A": 0.777, "effective_charge_of_an_anion_over_that_travel_e": -2.07, "images": {"charge_switched_uC_per_cm2": [0.0, 10.7, 22.3, 37.0, 55.6, 75.4, 100.3, 120.5, 134.5, 147.1, 156.4], "energy_meV_per_formula_unit": [0.0, 5.8, 28.5, 70.7, 113.7, 133.1, 104.0, 60.5, 31.9, 18.7, 2.3], "largest_force_left_eV_per_A": 0.07}}, "top": {"r²SCAN+rVV10": {"a_b_c_A": [5.228, 4.942, 4.948], "volume_per_cation_site_A3": 31.96, "by_element": {"Sc": {"coordination": 5.8, "bond_A": 2.114, "bader_charge_e": 2.12}, "Hf": {"coordination": 6.3, "bond_A": 2.117, "bader_charge_e": 2.72}, "V": {"coordination": 5.3, "bond_A": 1.877, "bader_charge_e": 2.35}, "O": {"coordination": 3.0, "bond_A": 2.081, "bader_charge_e": -1.33}}, "mean_anion_shifts_from_fluorite_A": {"tetragonal_along_a": 0.365, "polar_along_c": 0.615, "antipolar_along_c": 0.616}}, "gap_eV": {"r²SCAN+rVV10": 2.07, "HSE06": 3.16}}}}, "easiest_uniform_route": {"r²SCAN+rVV10": "by the tetragonal structure", "PBEsol": "by the tetragonal structure", "LDA": "by the tetragonal structure", "HSE06": "with the layers changing roles", "note": "r²SCAN+rVV10 counts the second band with the layers changing roles. The other methods have only the first bands."}, "lowest_free_path_found": {"search": "PET-MAD relaxed 14 paths, towards 3 reversed states. The one that was kept, by its r²SCAN+rVV10 top, began as the route by the tetragonal structure, taken as a moving front. It has 2 high summits in PET-MAD, of which r²SCAN+rVV10 refined 1. No path began from the second, lower band with the layers changing roles, which might have led to a lower one.", "barrier_meV_per_formula_unit": {"r²SCAN+rVV10": 27.9, "r²SCAN": 23.9, "PBEsol": 28.2, "LDA": 35.4}, "r²SCAN+rVV10": {"barrier_eV_per_cell": 0.89, "barrier_over_the_lowest_uniform_one": 0.85, "rows_of_oxygen_at_the_top": {"under a fifth of the way": 0, "on their way": 6, "over four fifths of the way": 2}}, "top": {"r²SCAN+rVV10": {"a_b_c_A": [5.242, 5.031, 5.04], "volume_per_cation_site_A3": 33.24, "by_element": {"Sc": {"coordination": 6.3, "bond_A": 2.151, "bader_charge_e": 2.14}, "Hf": {"coordination": 6.2, "bond_A": 2.112, "bader_charge_e": 2.73}, "V": {"coordination": 4.1, "bond_A": 1.783, "bader_charge_e": 2.35}, "O": {"coordination": 3.0, "bond_A": 2.078, "bader_charge_e": -1.34}}, "mean_anion_shifts_from_fluorite_A": {"tetragonal_along_a": 0.348, "polar_along_c": -0.113, "antipolar_along_c": -0.138}}, "gap_eV": {"r²SCAN+rVV10": 2.41, "HSE06": 3.58}}}, "changes": {"from": "HfO2, stress-free", "the barrier to uniform reversal by the tetragonal structure, in meV per formula unit": {"r²SCAN+rVV10": -52.7, "r²SCAN": -54.8, "PBEsol": -46.3, "LDA": -34.8, "HSE06": -56.2, "methods_agree_on_the_sign": "yes"}, "the barrier to uniform reversal with the layers changing roles, in meV per formula unit": {"r²SCAN+rVV10": -45.2, "PBEsol": -41.2, "LDA": -43.6, "HSE06": -40.1, "methods_agree_on_the_sign": "yes"}, "the barrier to uniform reversal across the cation planes, in meV per formula unit": {"r²SCAN+rVV10": -34.5, "r²SCAN": -30.3, "PBEsol": -36.9, "LDA": -37.5, "HSE06": -31.4, "methods_agree_on_the_sign": "yes"}, "the barrier on the lowest free path found, in meV per formula unit": {"methods_agree_on_the_sign": "yes", "note": "The two paths lead to different reversed states, by different routes, which the methods can rank differently."}, "the polarisation that reverses by the tetragonal structure, in μC/cm²": {"r²SCAN+rVV10": -9.0, "r²SCAN": -11.0, "PBEsol": -8.4, "LDA": -4.1, "methods_agree_on_the_sign": "yes"}, "the polarisation that reverses across the cation planes, in μC/cm²": {"r²SCAN+rVV10": 10.0, "r²SCAN": 12.0, "PBEsol": 9.7, "LDA": 5.9, "methods_agree_on_the_sign": "yes"}}, "r²SCAN+rVV10_structure_at_the_top_by_the_tetragonal_structure": {"cell_A": [[10.479, 0.0, 0.0], [0.0, 10.068, 0.0], [0.0, 0.0, 10.083]], "fractional_positions": {"Sc": "0.0198 0.0019 0.0076; 0.5282 0.4942 0.5172", "Hf": "0.0127 0.0074 0.5033; 0.9857 0.2344 0.2499; 0.9952 0.2433 0.7530; 0.0069 0.4972 0.0065; 0.0053 0.4984 0.5032; 0.9907 0.7445 0.2622; 0.9897 0.7504 0.7591; 0.2463 0.0023 0.2561; 0.2400 0.0049 0.7558; 0.2455 0.2509 0.0148; 0.2675 0.2462 0.5078; 0.2365 0.5104 0.7569; 0.2523 0.7483 0.0138; 0.2601 0.7446 0.5014; 0.5004 0.0111 0.0122; 0.5053 0.9960 0.5080; 0.4981 0.2560 0.2679; 0.4799 0.2515 0.7674; 0.5061 0.5190 0.0005; 0.5043 0.7452 0.2548; 0.7357 0.0085 0.2538; 0.7479 0.0004 0.7687; 0.7560 0.2467 0.9995; 0.7573 0.2345 0.5095; 0.7371 0.5037 0.2516; 0.7532 0.4937 0.7537; 0.7689 0.7573 0.0074; 0.7612 0.7370 0.5063", "V": "0.2383 0.5074 0.2732; 0.4780 0.7471 0.7603", "O": "0.1420 0.1206 0.1394; 0.1115 0.1443 0.3872; 0.1474 0.1401 0.6373; 0.1079 0.1464 0.8914; 0.0815 0.3635 0.1381; 0.1746 0.4035 0.4020; 0.0885 0.3943 0.6544; 0.1646 0.3998 0.9070; 0.1599 0.6073 0.1470; 0.1057 0.6358 0.3891; 0.1501 0.6466 0.6396; 0.0980 0.6411 0.8956; 0.0999 0.8626 0.1462; 0.1650 0.8926 0.4037; 0.0757 0.9010 0.6609; 0.1674 0.8903 0.8998; 0.3924 0.1473 0.1329; 0.3599 0.1053 0.3856; 0.3988 0.1233 0.6319; 0.3517 0.1140 0.8873; 0.3178 0.3897 0.1852; 0.4231 0.3456 0.4285; 0.3352 0.3652 0.6683; 0.4114 0.3568 0.9293; 0.4042 0.6458 0.1197; 0.3466 0.6030 0.3673; 0.4061 0.6328 0.6366; 0.3480 0.6157 0.8844; 0.3468 0.8917 0.1282; 0.4126 0.8477 0.3993; 0.3298 0.8734 0.6400; 0.4167 0.8553 0.8869; 0.6394 0.1441 0.1301; 0.6047 0.1270 0.3806; 0.6513 0.0989 0.6232; 0.6045 0.1419 0.8797; 0.5674 0.4115 0.1667; 0.6697 0.3784 0.4000; 0.5990 0.3672 0.6641; 0.6638 0.4099 0.9192; 0.6499 0.6402 0.1214; 0.6082 0.6295 0.3771; 0.6636 0.6066 0.6207; 0.5867 0.6560 0.8605; 0.5821 0.9042 0.1682; 0.6640 0.8880 0.4168; 0.5674 0.8577 0.6718; 0.6653 0.9080 0.9294; 0.8856 0.1067 0.1314; 0.8571 0.1059 0.3856; 0.8982 0.1109 0.6342; 0.8568 0.1266 0.8770; 0.8303 0.3574 0.1517; 0.9225 0.3493 0.4025; 0.8445 0.3557 0.6448; 0.9080 0.3696 0.8914; 0.9021 0.6149 0.1325; 0.8565 0.6060 0.3813; 0.9056 0.6129 0.6340; 0.8477 0.6231 0.8805; 0.8333 0.8512 0.1751; 0.9218 0.8482 0.4223; 0.8201 0.8454 0.6696; 0.9116 0.8681 0.9080"}}, "notes_on_the_results": {"doubts": ["On the free path HSE06 has only a point at the r²SCAN+rVV10 top, and is much lower there. Its own top may lie elsewhere on that path and be higher."]}, "run_times": ["tighter r²SCAN+rVV10 relaxations of the phases in our DFT code, 15 runs (96 atoms): 75 to 177 s each on 8 vCPUs (AMD EPYC 9755).", "one route's r²SCAN+rVV10 relaxations and elastic bands in our DFT code, with starts and steps from PET-MAD, 5 runs (96 atoms): 645 to 1,654 s each on 8 vCPUs (AMD EPYC 9755).", "a search for paths with PET-MAD, and its r²SCAN+rVV10 saddles in our DFT code, 2 runs (96 atoms): 1,013 to 1,332 s each on 16 vCPUs (AMD EPYC 9755, Intel Xeon 6975P-C).", "r²SCAN+rVV10 single points in our DFT code, with a search for lower electronic states and Bader charges (96 atoms): 3,443 s on 8 vCPUs (AMD EPYC 9755).", "the phases, bands and saddle relaxed again in r²SCAN, in our DFT code, with steps from PET-MAD (96 atoms): 2,946 s on 8 vCPUs (AMD EPYC 9755).", "tighter r²SCAN relaxations of the phases in our DFT code (96 atoms): 366 s on 8 vCPUs (AMD EPYC 9755).", "r²SCAN single points in our DFT code, with a search for lower electronic states (96 atoms): 1,160 s on 8 vCPUs (AMD EPYC 9755).", "the phases, bands and saddle relaxed again in PBEsol, in our DFT code, with steps from PET-MAD (96 atoms): 1,997 s on 8 vCPUs (AMD EPYC 9755).", "tighter PBEsol relaxations of the phases in our DFT code (96 atoms): 378 s on 8 vCPUs (AMD EPYC 9755).", "PBEsol single points in our DFT code, with a search for lower electronic states (96 atoms): 289 s on 8 vCPUs (AMD EPYC 9755).", "the phases, bands and saddle relaxed again in LDA, in our DFT code, with steps from PET-MAD (96 atoms): 3,287 s on 8 vCPUs (AMD EPYC 9755).", "tighter LDA relaxations of the phases in our DFT code (96 atoms): 300 s on 8 vCPUs (AMD EPYC 9755).", "LDA single points in our DFT code, with a search for lower electronic states (96 atoms): 280 s on 8 vCPUs (AMD EPYC 9755).", "HSE06 single points in our DFT code, with a search for lower electronic states, 2 runs (96 atoms): 82 to 100 s each on one H100.", "r²SCAN+rVV10 single points in our DFT code, with a search for lower electronic states and Berry phases (96 atoms): 2,687 s on 8 vCPUs (AMD EPYC 9755).", "r²SCAN single points in our DFT code, with a search for lower electronic states and Berry phases (96 atoms): 3,019 s on 8 vCPUs (AMD EPYC 9755).", "PBEsol single points in our DFT code, with a search for lower electronic states and Berry phases (96 atoms): 657 s on 8 vCPUs (AMD EPYC 9755).", "LDA single points in our DFT code, with a search for lower electronic states and Berry phases (96 atoms): 691 s on 8 vCPUs (AMD EPYC 9755).", "r²SCAN+rVV10 single points in our DFT code, with a search for lower electronic states, 3 runs (96 atoms): 302 to 410 s each on 8 vCPUs (AMD EPYC 9755)."]}